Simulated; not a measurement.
{"formula": "RaLuF5", "space_group": "C2/c", "property": "relaxed structure and formation energy", "method": {"name": "r²SCAN", "program": "dft", "known_error": "On oxides and halides in our tests, it missed measured formation enthalpies by 0.07 eV per atom and volumes by 1% on average."}, "notes": ["A learned potential took the relaxation's first steps, and DFT finished it. No distortion of lower symmetry was looked for, except any that an order of spins or orbitals brings, so the crystal may be unstable against one.", "The values with spin–orbit coupling rest on a further run, with no atom moved. All the others leave it out.", "The hull is built from a list of measured and predicted phases of these elements, in the same method. Most of those were relaxed by a learned potential and then loosely by DFT, which in a few left the potential's cell as it was.", "A label such as F1 counts that element's sites, in the structure's order.", "The formation energy is relative to bcc Ra, hcp Lu (ferromagnetic in r²SCAN, unlike the real metal; the moments lower that metal by about 25 meV per Lu atom) and F₂ molecules.", "Our list of phases has no other structure of this formula, so none was compared.", "Nearly all the compounds of Ra from which the hull is built are copies of like elements' compounds, so a missing competing phase is likelier than usual.", "r²SCAN puts Lu's filled 4f levels above fluorine's 2p band, so a fluoride's gap can be too narrow in r²SCAN. In our tests two Lu fluorides' gaps lay 1.2 to 1.3 eV under those with Y in place of Lu, against 0.2 to 0.3 in HSE06.", "Radium has no stable isotope, so this crystal is radioactive.", "The gap of a halide in r²SCAN is typically 25 to 35% too narrow, by our tests.", "With spin–orbit coupling a gap in r²SCAN is usually too narrow, so it needn't be nearer the real one than the gap without."], "values": {"formation_energy_eV_per_atom": -4.289, "energy_above_hull_meV_per_atom": 13, "cohesive_energy_eV_per_atom": 5.74, "band_gap_eV": 7.31, "gap_is_direct": true, "least_direct_gap_eV": 7.31, "density_g_per_cm3": 7.69, "volume_Å3_per_atom": 15.29, "magnetic_order": "none", "formation_energy_with_spin_orbit_eV_per_atom": -4.284, "band_gap_with_spin_orbit_eV": 6.76, "least_direct_gap_with_spin_orbit_eV": 6.78, "dimensions_of_bonding": 3, "is_polar": false, "nearest_neighbours_Å": {"Lu–F": 2.19, "Ra–F": 2.73}, "neighbours": {"Ra": "10 F at 2.73 to 3.08 Å", "Lu": "8 F at 2.19 to 2.34 Å [LuF₈ square antiprism]", "F1": "2 Lu at 2.34 Å (146° apart) and 2 Ra at 3.08 Å", "F2": "1 Lu at 2.21 Å and 3 Ra (1 at 2.74, 1 at 2.75 and 1 at 2.81 Å)", "F3": "2 Lu at 2.19 and 2.28 Å (114° apart) and 1 Ra at 2.73 Å"}, "shortest_distances_of_other_pairs_Å": {"Lu–Lu": 3.76, "Ra–Lu": 3.96}, "lowest_mixture_of_other_formulas": [{"formula": "Ra3Lu2F12", "space_group": "P4/mbm", "share_of_atoms": 0.607, "formation_energy_eV_per_atom": -4.27, "structure_is_by_analogy": true}, {"formula": "RaLu2F8", "space_group": "C2/m", "share_of_atoms": 0.393, "formation_energy_eV_per_atom": -4.351, "structure_is_by_analogy": true}], "energy_above_that_mixture_meV_per_atom": 13}, "structure": {"cell": {"a": 4.479, "b": 16.232, "c": 5.894, "beta": 92.21}, "sites": [["Ra", "4e", 0, 0.1696, 0.25], ["Lu", "4e", 0, 0.4281, 0.25], ["F", "4e", 0, 0.8861, 0.25], ["F", "8f", 0.0122, 0.3211, 0.0186], ["F", "8f", 0.2234, 0.469, 0.5861]], "relaxed_in": "r²SCAN", "before_relaxation": {"source": "a guess, made by putting other elements into another crystal's structure, with its cell estimated from like compounds, by learned potentials and a fit to DFT's volumes", "space_group": "C2/c", "cell": {"a": 4.467, "b": 16.264, "c": 5.926, "beta": 92.3}, "sites": [["Ra", "4e", 0, 0.1702, 0.25], ["Lu", "4e", 0, 0.4301, 0.25], ["F", "4e", 0, 0.8872, 0.25], ["F", "8f", 0.0137, 0.3221, 0.0208], ["F", "8f", 0.2259, 0.4702, 0.5813]]}}, "notes_on_the_results": {"notes": ["Through its 10 F, Ra shares faces with 2 Lu, edges with 6 Ra and 3 Lu, and corners with 2 Ra and 2 Lu. Through its 8 F, Lu shares faces with 2 Ra, edges with 3 Ra and 2 Lu, and corners with 2 Ra and 2 Lu.", "The relaxed crystal is itself among the listed phases, one built by analogy with a form of BaYF₅.", "No moments survive from a start with parallel spins.", "The band gap is direct, at Γ."]}, "run_times": {"relaxation_and_ground_state": ["The learned potential PET-MAD, first guess at the structure, which DFT may not use (14 atoms): 9 s on 4 vCPUs (AMD EPYC).", "r²SCAN single point, 2 runs (14 atoms): 19 s (36 k-points) and 58 s (40 k-points, spin-polarised) on 4 vCPUs (Intel Xeon).", "r²SCAN single point (14 atoms, 200 k-points): 9 s on 16 vCPUs (AMD EPYC).", "r²SCAN relaxation (14 atoms, 40 k-points, 7 steps): 2.1 min on 4 vCPUs (Intel Xeon).", "r²SCAN single point with band energies (14 atoms, 40 k-points, bands at 120 k-points): 22 s on 16 vCPUs (Intel Xeon).", "r²SCAN single point with band energies (14 atoms, 40 k-points, bands at 19 k-points): 29 s on 4 vCPUs (Intel Xeon).", "r²SCAN+SOC single point with band energies, 2 runs (14 atoms, 36 k-points): 64 s (bands at 12 k-points) and 11 min (with a search for the band edges over many further k-points) on 16 vCPUs (Intel Xeon).", "Together these used 3.6 vCPU-hours."]}}